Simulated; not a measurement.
{"formula": "SmRuAsO", "space_group": "P4/nmm", "property": "orbital make-up of the electronic states", "method": {"name": "r²SCAN, with Löwdin's projections of the states", "program": "our DFT code", "known_error": "In our tests on 61 crystals, our DFT code and VASP agreed within 0.05 eV on a centre and 1 point on a share nine times in ten, but another choice of orbitals often changes a share by 10 to 60% of itself, and typically moves a centre by 0.1 eV, or by 0.3 for an early metal's d and 0.7 for a metal's p."}, "notes": ["Our DFT code projects the states on free atoms' orbitals, made orthogonal by Löwdin's method, and our own script averages over energy, so counts and shares are approximate.", "A shell's centre is the mean energy of the middle 80% of its filled states, over all its element's atoms, and its marks are the means around their 10% and 90% points. Its count includes its share of the bonds, so a formally empty shell has one too.", "What a shell has below the lowest energy that is counted, as in the 2s bands of N, O and F, is left out, so its count can be short.", "Energies are from the Fermi level, and states are counted down to −12 eV, or −17 for As 4s. A shell may have gaps between its marks, so its centre is a mean and needn't be a level. Weight in a distant band can pull a mark far out, and the centre too.", "Densities of states are of both spins, and are converged to about 5%, except beside narrow peaks and in dips. Those at the Fermi level are averaged over about 0.1 eV, so beside a steep edge they take in its tail.", "The rest of the states lies in shells that aren't named, such as most elements' outer s, or in no orbital, as between the atoms. Most metals' empty p shells aren't projected on, so their neighbours' counts and shares take in part of that weight.", "The d shell of Sm is wide enough to take in part of the neighbours' states, so its weight in the filled states and at the Fermi level can be too high.", "The remaining notes are on the crystal's structure and ground state.", "Sm is calculated as trivalent, with its 4f electrons held in the core, so their moment and levels are left out. Its PAW file is pslibrary's, regenerated with an added f projector that was set by agreement with VASP."], "structure": {"origin_choice": 2, "cell": {"a": 4.062, "c": 8.245}, "sites": [["Sm", "2c", 0.25, 0.25, 0.3654], ["Ru", "2a", 0.75, 0.25, 0], ["As", "2c", 0.25, 0.25, 0.8412], ["O", "2b", 0.75, 0.25, 0.5]], "relaxed_in": "r²SCAN", "starting_structure": "a calculated one from the Materials Project"}, "values": {"filled_shells": {"Sm 5d": {"electrons_per_atom": 1.4, "centre_eV": -4.42, "lower_mark_eV": -6.4, "upper_mark_eV": -1.9}, "Ru 4d": {"electrons_per_atom": 7.5, "centre_eV": -2.38, "lower_mark_eV": -5.1, "upper_mark_eV": -0.6}, "As 4s": {"electrons_per_atom": 1.6, "centre_eV": -11.7, "lower_mark_eV": -12.2, "upper_mark_eV": -7.2}, "As 4p": {"electrons_per_atom": 3.5, "centre_eV": -3.97, "lower_mark_eV": -5.5, "upper_mark_eV": -1.5}, "O 2p": {"electrons_per_atom": 4.8, "centre_eV": -4.23, "lower_mark_eV": -5.2, "upper_mark_eV": -3.1}}, "states_at_the_fermi_level_per_eV_per_atom": 0.22, "mean_states_per_eV_per_atom_in_ranges_from_the_fermi_level": {"−1.5 to 0 eV": 0.62, "−0.3 to 0 eV": 0.31, "0 to 0.3 eV": 0.2, "0 to 1.5 eV": 0.18}, "shares_at_the_fermi_level_percent": {"Ru 4d": 76, "As 4p": 12, "Sm 5d": 6, "O 2p": 2, "the rest": 4}, "states_at_the_fermi_level_per_eV_per_atom_of_its_element": {"Sm 5d": 0.058, "Ru 4d": 0.68, "As 4s": 0.002, "As 4p": 0.11, "O 2p": 0.014}}, "ground_state": {"method": "r²SCAN", "program": "our DFT code", "energy_above_hull_meV_per_atom": 0, "magnetic_order_without_4f_moments": "none"}, "notes_on_the_results": {"notes": ["Within 1.5 eV of the Fermi level the density of states, per eV and atom and averaged over about 0.1 eV, is highest (1.00) at −1.05 eV. It stays above half of that from −1.48 to −0.43 eV. Within 1.5 eV of the Fermi level it is lowest (0.12) at +0.45 eV."]}, "run_times": {"this_property": ["Our DFT code, r²SCAN single point with density of states (8 atoms, 405 k-points, 2,048-point k-mesh for the density of states): 17 s on 16 vCPUs (AMD EPYC)."]}}